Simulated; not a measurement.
{"material": "amorphous SiO₂/largely crystalline HfO₂ with an oxide layer of 75% Sr and 25% In", "family": "dipole layers between amorphous silica and largely crystalline hafnia", "design": {"dopant": "Sr", "codopant": "In", "share": 25}, "added_cations_1e14_per_cm2": {"In": 1.81, "Sr": 5.44}, "method": "Learned potentials made this structure. NEP89 quenched the two films, and PET-MAD relaxed them, and then, with every mass set to 25 u, melted the middle of the stack at 5000 K, held it at 3200 K for 4.5 ps, cooled it to 1400 K in 9 ps and then to 100 K, and relaxed it. r²SCAN at 500 eV (PAW, Γ point, dipole correction) then relaxed it for up to 12 steps, towards 0.12 eV/Å. Atoms tagged 0 stayed where the potentials put them, and those tagged 2 moved as one body. The undoped stacks' and crystalline oxides' values were calculated beforehand in the DFT code, with the same PAW files. A threshold shift is the vacuum step of a blank, which is the same stack with a layer of HfO₂, less this stack's.", "check_against_measurements": "This method missed its check: for six elements, differences between mean shifts were 0.32 V off, where 0.25 was allowed and predicting no change gives 0.44. That supports a large change's direction, and not its size. The other quantities are unchecked. No measured shift was compared for In. Measured with Sr alone, in other stacks: the most negative of five caps of unknown dose (Kirsch et al., Applied Physics Letters, 2008), whose shifts were 0.25 to 0.6 V in size (Sivasubramani et al., VLSI Symposium 2007).", "limits": "There is no silicon channel, gate metal or fixed charge, and the layer was put at the interface by hand. The potentials have no explicit long-range electrostatics. PET-MAD's energies favour large dipoles more than r²SCAN's do, so it probably exaggerates differences between layers. The slab's free faces can set its gap. The melt's height is fixed by an assumed volume for each oxide, which the added thickness mostly repeats.", "note": "This is one small glass. Its step scatters from glass to glass by 0.6 to 1.2 V, depending on the layer, so only the mean of many is a prediction. A state's shares are as the DFT code divides it among the atoms, and another division would give other shares.", "zero_of_the_shifts": "The blank only adds HfO₂ to HfO₂, which should shift nothing, yet its vacuum step lies 0.26 ± 0.05 V from that of the stack with no layer, for an unknown cause. So the zero of these shifts is unsure by about that much, and those from the blank were mostly more negative than the measured ones.", "threshold_shift_of_all_cells_V": {"mean": -1.067, "standard_error": 0.08, "cells": 127, "mean_from_the_stack_with_no_layer": -0.805}, "r2SCAN": {"vacuum_step_hafnia_less_silica_eV": -1.715, "slab_gap_eV": 3.131, "highest_filled_state_shares": {"O": 0.92, "Si": 0.03, "Hf": 0.0, "Sr": 0.02, "In": 0.01}, "lowest_empty_state_shares": {"O": 0.48, "Si": 0.0, "Hf": 0.52, "Sr": 0.0, "In": 0.0}, "threshold_shift_V": 0.04, "largest_force_left_eV_per_angstrom": 0.135, "dopants": {"In": {"effective_coordination_number": 4.62, "oxygen_bond_angstrom": 2.122, "share_of_its_oxygens_on_Si": 0.78, "share_of_its_oxygens_on_Hf": 0.33}, "Sr": {"effective_coordination_number": 5.17, "oxygen_bond_angstrom": 2.555, "share_of_its_oxygens_on_Si": 0.46, "share_of_its_oxygens_on_Hf": 0.62}}, "Si_O_Si_bridges": 41, "oxygens_on_one_Si": 14, "O_O_bonds": 0}, "structure_from_the_learned_potentials": {"cell_angstrom": [10.5, 10.5, 29.0], "elements": "O O O Si O O O Si Si Si O O O O Si O O O O O O O O O O Si Si O O O Si Si O Si O O Si O O O Si Si Si O Si O O Si O O O O O O O O Si O Si O O Si Si O Si O Si Si O Si O O O Hf O O Hf O O Hf O O O Hf O O Hf Hf Hf O O Hf Hf O O O Hf Hf O O O O O O O Hf O Hf Hf Hf O O O O O O O Hf O O Hf O O Hf O Hf O O O Hf Hf O Hf O O O O O O O O Hf Hf O Sr Sr O O In O O In O Sr O Sr Sr O Sr O O", "tags": "10011101101011011000001010011010111000100000101001110010001011000011011122122111111212222111221121222212211112121222111122112111111121211222212111111111111111111", "positions_angstrom": [[7.771, 10.238, 13.691], [8.244, 7.063, 5.059], [1.873, 1.411, 6.878], [6.45, 4.081, 13.055], [10.057, 6.38, 11.414], [2.133, 6.247, 10.127], [1.326, 9.439, 7.147], [6.125, 5.477, 10.414], [9.783, 2.584, 9.531], [7.905, 9.722, 8.354], [6.225, 10.375, 16.643], [9.821, 8.393, 6.337], [6.939, 4.915, 11.699], [10.329, 1.672, 12.951], [4.308, 3.884, 6.267], [1.752, 0.293, 11.773], [4.942, 4.34, 10.199], [9.495, 9.501, 8.684], [7.973, 9.884, 5.144], [5.726, 4.216, 5.544], [7.394, 2.097, 5.411], [3.8, 10.243, 7.372], [6.438, 0.908, 11.664], [7.485, 3.846, 7.461], [7.189, 5.704, 9.198], [7.238, 3.66, 5.848], [0.405, 1.994, 6.628], [0.544, 2.485, 10.561], [6.186, 5.242, 14.163], [1.698, 5.361, 7.614], [4.898, 7.866, 11.928], [2.68, 9.256, 7.995], [2.349, 2.731, 12.547], [2.354, 9.447, 11.081], [4.598, 1.97, 15.858], [7.784, 0.582, 7.474], [1.443, 4.853, 6.084], [3.001, 4.612, 5.573], [6.159, 2.268, 9.372], [8.394, 4.509, 5.069], [8.338, 4.94, 8.319], [3.43, 1.327, 7.268], [1.965, 6.646, 8.553], [0.536, 7.417, 8.61], [6.391, 10.308, 12.88], [4.382, 4.26, 7.871], [9.293, 4.139, 9.38], [0.031, 8.687, 7.74], [7.431, 8.528, 7.316], [2.294, 9.696, 9.495], [3.864, 9.026, 11.411], [4.278, 7.02, 13.144], [0.649, 3.451, 5.991], [0.347, 5.81, 5.28], [7.03, 10.1, 9.636], [4.195, 2.248, 6.18], [9.213, 5.822, 5.595], [9.158, 5.789, 7.222], [7.026, 1.166, 10.19], [9.852, 1.128, 5.747], [1.66, 5.77, 12.715], [1.103, 1.832, 12.004], [8.248, 0.815, 5.92], [3.086, 7.684, 7.935], [8.273, 8.459, 5.901], [10.147, 2.132, 8.023], [1.112, 6.621, 11.419], [4.818, 3.168, 9.06], [3.798, 1.894, 8.74], [4.705, 0.522, 16.604], [1.341, 8.282, 11.593], [5.377, 6.882, 10.713], [9.266, 1.138, 21.665], [5.342, 9.974, 22.366], [5.253, 6.354, 19.972], [4.068, 2.832, 23.563], [5.541, 6.295, 22.053], [10.253, 10.065, 19.613], [9.65, 8.055, 21.174], [1.372, 4.566, 19.359], [0.308, 6.264, 19.889], [7.157, 3.45, 16.27], [0.494, 2.622, 20.027], [2.962, 7.857, 23.31], [4.614, 0.79, 18.266], [1.174, 4.508, 21.87], [5.435, 2.761, 22.023], [7.895, 1.095, 23.201], [0.504, 6.504, 21.853], [8.878, 6.466, 18.078], [5.63, 2.748, 19.938], [6.559, 10.159, 18.728], [2.721, 4.51, 23.173], [3.522, 9.812, 23.758], [8.897, 3.806, 21.292], [7.364, 6.997, 20.997], [0.103, 2.706, 22.13], [3.078, 0.993, 19.503], [6.141, 8.243, 22.855], [6.99, 6.082, 23.551], [3.928, 4.415, 21.528], [6.456, 4.48, 21.646], [2.032, 1.199, 15.037], [8.856, 9.616, 23.164], [1.267, 8.452, 22.4], [8.533, 4.801, 16.895], [7.946, 8.715, 18.709], [6.895, 6.86, 18.762], [7.696, 3.162, 19.72], [8.116, 7.716, 22.725], [6.185, 8.722, 12.442], [9.264, 2.764, 23.683], [3.591, 9.875, 16.274], [1.59, 2.84, 23.735], [1.692, 6.266, 23.614], [1.246, 0.849, 22.195], [5.325, 8.132, 18.117], [9.956, 7.974, 18.927], [3.547, 4.652, 15.075], [2.87, 6.051, 19.448], [10.353, 9.945, 21.602], [3.995, 7.885, 21.652], [2.727, 9.549, 19.734], [4.59, 4.464, 19.425], [6.279, 0.152, 23.941], [5.524, 4.52, 15.943], [5.5, 9.513, 20.296], [9.118, 3.275, 18.234], [8.573, 1.686, 10.159], [3.876, 7.942, 19.558], [1.391, 10.202, 16.17], [9.604, 5.057, 15.311], [8.028, 4.408, 23.048], [0.741, 8.373, 17.535], [6.559, 1.033, 21.637], [6.641, 6.122, 16.7], [6.905, 4.747, 18.869], [6.789, 2.847, 23.531], [9.42, 6.141, 23.061], [3.945, 1.035, 21.687], [4.146, 6.123, 23.572], [10.094, 1.34, 18.566], [2.821, 1.231, 23.334], [2.954, 3.16, 19.313], [5.492, 8.195, 15.345], [0.99, 6.598, 15.734], [10.081, 0.727, 16.685], [7.922, 1.16, 19.027], [3.517, 4.984, 13.067], [5.079, 0.149, 13.776], [7.649, 3.106, 13.382], [3.722, 1.715, 13.833], [4.344, 4.566, 17.528], [10.038, 9.623, 12.918], [1.689, 1.037, 18.091], [9.625, 4.443, 12.797], [8.297, 1.584, 15.109], [0.771, 8.947, 14.831], [2.433, 3.102, 16.561], [0.973, 4.725, 17.523], [4.954, 3.383, 12.893]]}, "structure_after_r2SCAN": {"cell_angstrom": [10.5, 10.5, 29.0], "elements": "O O O Si O O O Si Si Si O O O O Si O O O O O O O O O O Si Si O O O Si Si O Si O O Si O O O Si Si Si O Si O O Si O O O O O O O O Si O Si O O Si Si O Si O Si Si O Si O O O Hf O O Hf O O Hf O O O Hf O O Hf Hf Hf O O Hf Hf O O O Hf Hf O O O O O O O Hf O Hf Hf Hf O O O O O O O Hf O O Hf O O Hf O Hf O O O Hf Hf O Hf O O O O O O O O Hf Hf O Sr Sr O O In O O In O Sr O Sr Sr O Sr O O", "tags": "10011101101011011000001010011010111000100000101001110010001011000011011122122111111212222111221121222212211112121222111122112111111121211222212111111111111111111", "positions_angstrom": [[7.899, 10.424, 13.769], [8.244, 7.063, 5.059], [1.873, 1.411, 6.878], [6.638, 4.165, 13.089], [10.381, 6.173, 11.612], [2.242, 6.256, 10.103], [1.326, 9.439, 7.147], [6.177, 5.448, 10.444], [9.848, 2.633, 9.522], [7.905, 9.722, 8.354], [6.544, 10.828, 16.715], [9.821, 8.393, 6.337], [7.06, 4.79, 11.63], [10.574, 1.809, 12.941], [4.308, 3.884, 6.267], [1.772, 0.251, 11.733], [4.97, 4.355, 10.198], [9.495, 9.501, 8.684], [7.973, 9.884, 5.144], [5.726, 4.216, 5.544], [7.394, 2.097, 5.411], [3.8, 10.243, 7.372], [6.582, 1.143, 11.672], [7.485, 3.846, 7.461], [7.195, 5.727, 9.197], [7.238, 3.66, 5.848], [0.405, 1.994, 6.628], [0.647, 2.488, 10.488], [6.405, 5.489, 14.04], [1.698, 5.361, 7.614], [5.142, 8.123, 11.92], [2.68, 9.256, 7.995], [2.632, 2.623, 12.314], [2.446, 9.438, 11.062], [4.947, 2.267, 15.771], [7.784, 0.582, 7.474], [1.443, 4.853, 6.084], [3.001, 4.612, 5.573], [6.177, 2.296, 9.322], [8.394, 4.509, 5.069], [8.338, 4.94, 8.319], [3.43, 1.327, 7.268], [1.965, 6.646, 8.553], [0.536, 7.417, 8.61], [6.589, 10.507, 12.843], [4.382, 4.26, 7.871], [9.338, 4.176, 9.352], [0.031, 8.687, 7.74], [7.431, 8.528, 7.316], [2.281, 9.685, 9.488], [4.009, 9.112, 11.285], [4.627, 7.587, 13.344], [0.649, 3.451, 5.991], [0.347, 5.81, 5.28], [7.055, 10.168, 9.641], [4.195, 2.248, 6.18], [9.213, 5.822, 5.595], [9.158, 5.789, 7.222], [7.092, 1.25, 10.149], [9.852, 1.128, 5.747], [2.16, 5.899, 12.792], [1.289, 1.854, 11.9], [8.248, 0.815, 5.92], [3.086, 7.684, 7.935], [8.273, 8.459, 5.901], [10.147, 2.132, 8.023], [1.395, 6.575, 11.509], [4.816, 3.18, 9.064], [3.798, 1.894, 8.74], [5.0, 0.945, 16.685], [1.507, 8.252, 11.652], [5.471, 6.837, 10.948], [9.659, 1.638, 21.72], [5.736, 10.475, 22.42], [5.664, 6.846, 20.02], [4.462, 3.332, 23.618], [5.935, 6.795, 22.108], [10.66, 10.558, 19.67], [10.056, 8.546, 21.227], [1.765, 5.019, 19.41], [0.813, 6.798, 19.929], [7.646, 4.042, 16.319], [0.923, 3.073, 20.101], [3.355, 8.358, 23.364], [4.935, 1.289, 18.327], [1.567, 5.008, 21.925], [5.829, 3.262, 22.078], [8.289, 1.595, 23.256], [0.898, 7.004, 21.908], [9.31, 6.98, 18.138], [6.05, 3.257, 20.005], [6.928, 10.638, 18.796], [3.115, 5.011, 23.227], [3.916, 10.313, 23.813], [9.304, 4.312, 21.346], [7.774, 7.503, 21.042], [0.497, 3.206, 22.185], [3.388, 1.501, 19.562], [6.534, 8.744, 22.909], [7.384, 6.583, 23.605], [4.321, 4.915, 21.582], [6.85, 4.981, 21.701], [2.335, 1.655, 15.127], [9.249, 10.116, 23.218], [1.661, 8.953, 22.455], [9.098, 5.265, 17.005], [8.354, 9.231, 18.784], [7.336, 7.383, 18.858], [8.089, 3.661, 19.784], [8.51, 8.217, 22.779], [6.473, 9.007, 12.164], [9.658, 3.265, 23.737], [3.895, 10.279, 16.403], [1.984, 3.341, 23.79], [2.086, 6.766, 23.669], [1.639, 1.349, 22.249], [5.741, 8.648, 18.206], [10.39, 8.479, 18.979], [3.952, 5.574, 15.408], [3.341, 6.473, 19.344], [10.746, 10.445, 21.656], [4.389, 8.385, 21.706], [3.135, 10.04, 19.799], [4.986, 4.951, 19.46], [6.673, 0.652, 23.995], [6.048, 5.18, 16.041], [5.907, 9.992, 20.365], [9.552, 3.729, 18.328], [8.638, 1.738, 10.135], [4.278, 8.426, 19.599], [1.698, 10.631, 16.229], [10.074, 5.513, 15.378], [8.421, 4.909, 23.103], [1.178, 8.856, 17.6], [6.952, 1.534, 21.691], [7.046, 6.731, 16.734], [7.392, 5.273, 18.929], [7.183, 3.348, 23.586], [9.814, 6.641, 23.115], [4.339, 1.536, 21.742], [4.54, 6.623, 23.627], [10.47, 1.81, 18.593], [3.214, 1.731, 23.388], [3.346, 3.657, 19.397], [5.71, 8.712, 15.396], [1.529, 7.008, 15.73], [10.368, 1.105, 16.755], [8.281, 1.65, 19.044], [4.081, 5.555, 13.362], [5.251, 0.241, 13.743], [7.812, 3.228, 13.565], [3.939, 1.881, 13.769], [4.952, 4.622, 17.578], [10.228, 9.829, 13.041], [2.041, 1.545, 18.116], [9.964, 4.385, 13.082], [8.235, 1.758, 15.394], [1.145, 9.352, 14.89], [2.932, 3.59, 16.563], [1.316, 5.108, 17.583], [5.069, 3.624, 13.09]]}, "run_times": ["melt and quench of 2 cells with the learned potential PET-MAD, 64 runs (161 atoms): 3,834 to 8,552 s each on 4 vCPUs (AMD EPYC).", "r²SCAN relaxation, 128 runs (161 atoms): 103 to 1,333 s each on 16 vCPUs (AMD EPYC, Intel Xeon).", "HSE06 single point, 4 runs (161 atoms): 414 to 574 s each on 16 vCPUs (AMD EPYC)."]}